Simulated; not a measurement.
{"formula": "Mg3RhCu2", "space_group": "P-3m1", "property": "relaxed structure and formation energy", "method": {"name": "r²SCAN", "program": "dft", "known_error": "On alloys and other crystals with few anions or none in our tests, it missed measured formation enthalpies by 0.05 eV per atom and volumes by 1.5% on average. Its competing phases and elements may have used any of our builds. Put on one zero, their energies agreed within 0.13 meV per atom in nine of ten, but about one magnetic run in fifty ended in another state."}, "notes": ["A learned potential took the relaxation's first steps, and DFT finished it. No distortion of lower symmetry was looked for, except any that an order of spins or orbitals brings, so the crystal may be unstable against one.", "The hull is built from a list of measured and predicted phases of these elements, in the same method. Most of those were relaxed by a learned potential and then loosely by DFT, which in a few left the potential's cell as it was.", "In our tests the cohesive energies of 22 transition metals missed by 0.4 eV per atom on average, and a compound carries its elements' errors in proportion.", "The states at the Fermi level are averaged over about 0.1 eV.", "A label such as Mg1 counts that element's sites, in the structure's order.", "The formation energy is relative to hcp Mg, fcc Rh and fcc Cu.", "Our list of phases has no other structure of this formula, so none was compared."], "structure": {"cell": {"a": 4.386, "c": 5.397}, "sites": [["Mg", "1a", 0, 0, 0], ["Mg", "2d", "1/3", "2/3", 0.3323], ["Rh", "1b", 0, 0, 0.5], ["Cu", "2d", "1/3", "2/3", 0.8219]], "relaxed_in": "r²SCAN", "before_relaxation": {"source": "a calculated one from the Alexandria database", "space_group": "P-3m1", "cell": {"a": 4.419, "c": 5.486}, "sites": [["Mg", "1a", 0, 0, 0], ["Mg", "2d", "1/3", "2/3", 0.332], ["Rh", "1b", 0, 0, 0.5], ["Cu", "2d", "1/3", "2/3", 0.8202]]}}, "values": {"formation_energy_eV_per_atom": -0.217, "energy_above_hull_meV_per_atom": 60, "cohesive_energy_eV_per_atom": 3.28, "band_gap_eV": 0.0, "states_at_fermi_level_per_eV_per_atom": 0.36, "unenhanced_sommerfeld_coefficient_mJ_per_K2_per_mol_of_atoms": 0.86, "density_g_per_cm3": 5.59, "volume_Å3_per_atom": 14.99, "magnetic_order": "none", "dimensions_of_bonding": 3, "is_polar": false, "nearest_neighbours_Å": {"Mg–Cu": 2.64, "Mg–Rh": 2.69}, "neighbours": {"Mg1": "2 Rh at 2.70 Å, 6 Cu at 2.71 Å and 6 Mg at 3.10 Å", "Mg2": "5 Cu (1 at 2.64, 3 at 2.67 and 1 at 2.75 Å), 3 Rh at 2.69 Å and 6 Mg (3 at 3.10 and 3 at 3.11 Å)", "Rh": "8 Mg (6 at 2.69 and 2 at 2.70 Å) and 6 Cu at 3.07 Å", "Cu": "8 Mg at 2.64 to 2.75 Å, 3 Rh at 3.07 Å and 3 Cu at 3.18 Å"}, "lowest_mixture_of_other_formulas": [{"formula": "MgCu2", "space_group": "Fd-3m", "share_of_atoms": 0.5, "formation_energy_eV_per_atom": -0.126, "structure_is_from": "the Materials Project"}, {"formula": "Mg2Rh", "space_group": "I4/mmm", "share_of_atoms": 0.5, "formation_energy_eV_per_atom": -0.429, "structure_is_from": "the Materials Project"}], "energy_above_that_mixture_meV_per_atom": 60}, "notes_on_the_results": {"notes": ["No lower state came from starting with parallel or opposed spins."]}, "run_times": {"relaxation_and_ground_state": ["The learned potential PET-MAD, first guess at the structure, which DFT may not use (6 atoms): 11 s on 4 vCPUs (AMD EPYC).", "r²SCAN single point, 9 runs: from 5 s (6 atoms, 448 k-points, light settings) to 12 s (6 atoms, 972 k-points) on 4 vCPUs, summing to 79 s.", "r²SCAN single point, 2 runs (12 atoms, spin-polarised, light settings): 7 s (224 k-points) and 10 s (256 k-points) on 16 vCPUs (AMD EPYC).", "r²SCAN relaxation (6 atoms, 525 k-points, 6 steps): 12 s on 4 vCPUs (Intel Xeon).", "r²SCAN relaxation (6 atoms, 972 k-points, 4 steps): 5 s on 16 vCPUs (AMD EPYC).", "r²SCAN single point with band energies (6 atoms, 486 k-points, bands at 231 k-points): 7 s on 4 vCPUs (AMD EPYC).", "Together these used 13 vCPU-minutes."]}}